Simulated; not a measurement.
{"capacitor": "A film of wurtzite AlN (0001), 8 cation planes thick, at the polar bulk's lattice, between N-ended NbN(111) electrodes", "model": "It's a periodic stack at 0 K, which starts as one domain with abrupt, coherent interfaces, though the search may move their outermost anions. One slab of the electrode joins the film's top to the next image's bottom, which shorts the capacitor. The cell's area is 8.3 Å², each plane has 1 of the film's cations, and the electrodes are strained onto it. Unless a change is named, the film starts stoichiometric, in whole bilayers. Polarisation is counted from the flat, layered form's, so it points to the metal-polar face.", "method": "Plane-wave PAW DFT in VASP 6.6.1 at 520 eV, with 16 irreducible k-points, Gaussian smearing of 0.15 eV and no spin. For each face the learned potential PET-MAD proposed structures, from a basin-hopping search of the registry and the outermost atoms' places, at one orientation of the electrode. Where it found several low ones, they were ranked by three DFT steps each, in a film of 6 cation planes whose middle was held as in the bulk. The whole stack's atoms and its third cell vector were then relaxed in r²SCAN+rVV10, with PET-MAD proposing the steps. Every other method is a single point on that structure. A barrier is the distance from the Fermi level to the film's band edge, extrapolated to its outermost cations along the straight line of the electrostatic potential at its middle's atoms, whose slope is the field. In a polar (001) fluorite that line is fitted with a tail from each face, which falls to 31% a plane, so its field is the one that the middle would have without the faces' distortions. r²SCAN+rVV10's edges are those of a crystal that repeats the film's middle, on a Γ-centred mesh and without spin–orbit coupling. Each other method's edges are those, moved by its difference from r²SCAN+rVV10 in the bulk. r²SCAN+rVV10, PBEsol, LDA and RPBE, whose gaps are too small, are each self-consistent in the whole stack, as is TASK, whose gap is wider. The values with HSE06's edges keep r²SCAN+rVV10's potential and Fermi level in the stack. The polarisation is the Berry phase of the crystal that repeats the middle, and the displacement field adds the electrons' response to the film's field, by PBEsol's optical permittivity. A layer's offset is null where it lacks a fifth or more of the bulk's anions. A contact is a pair within 1.2 times the sum of its covalent radii, and isn't a bond where anions lie between two metals.", "known_errors": "These ideal interfaces miss our marks against measured ones, which are rough, oxidised and full of defects. Our 52 barriers with HSE06's edges are a mean of 0.6 eV (28%) off, counting three that we couldn't calculate as wholly wrong, and their changes between electrodes 0.47 eV (94%), with 71% of signs right. In GaN the Fermi level always came out too near the valence band, by up to 1.2 eV. In our own tests, HSE06 in the whole stack differed from its edges alone by a mean of 0.15 eV, and by up to 0.7 (25%). An electrode twice as thick moved two stacks' barriers by up to 0.07 eV (3%), and Quantum ESPRESSO matched VASP's PBEsol barriers to a mean of 0.01 eV (under 1%). The barriers' changes on switching also miss our mark. Eight are a mean of 0.7 eV (130%) from measured ones, which is worse than guessing no change. SrRuO₃'s screening length on BaTiO₃ is 2.1 and 3.4 times two measured ones. An electrode twice as thick moved two stacks' changes by 0.05 eV (14 and 10%). Faces of nearly the same energy can have very different barriers, and the search can miss a lower one. Between HfO₂, Hf₀.₅Zr₀.₅O₂ and ZrO₂ on one electrode, beyond the usual shift between those films, 30% of the barriers differed by over 0.25 eV (14% of their mean), and the worst by 2.5 eV, which can reverse the change on switching. So such a difference may come from the face that was found, and not from the film or electrode.", "numerical_checks": "The relaxation took 4 DFT points, and left a largest force of 0.016 eV/Å. A single point with spin ended with no moment over 0.05 µB. A finer k-mesh moves PBEsol's barriers by up to 0.039 eV (0.9% of its gap), and the voltage across the film from -0.829 to -0.794 V (by 4%).", "the_film's_bulk": {"lattice": "stress-free", "atoms_in_its_cell": 4, "that_cell's_r²SCAN+rVV10_edges_A": [3.101, 3.101, 4.968], "angles_deg": [90.0, 90.0, 120.0], "gaps_eV": {"r²SCAN+rVV10": 4.93, "PBEsol": 4.22, "LDA": 4.32, "RPBE": 4.34, "TASK": 6.01, "HSE06": 5.67}, "the_polar_phase's_r²SCAN+rVV10_polarisation_across_the_film_uC_per_cm2": 135.2, "its_PBEsol_optical_permittivity": 4.7}, "the_electrodes": {"crystal": "rock-salt NbN", "face": "N-ended NbN(111)", "r²SCAN+rVV10_bulk_a_b_c_A": [4.403, 4.403, 4.403], "principal_strains_to_fit_the_film_percent": [-0.4, -0.4], "atomic_planes": 7, "atoms_in_its_first_plane": {"N": 1}}, "on_switching": {"about": "The downward state is the upward one inverted. Each polarity has its own lowest interfaces, so these include any change in their bonding or registry, which a real electrode may not follow. The effective screening length is ε₀ times the barrier's change over the displacement field's, and is negative where that bonding outweighs the imperfect screening.", "either_electrode": {"electron_barrier_with_the_polarisation_pointing_away_less_towards_it_eV": {"r²SCAN+rVV10": 1.01, "PBEsol": 0.83, "LDA": 0.83, "RPBE": 0.86, "TASK": 1.14, "the_methods_agree_in_sign": "yes", "PBEsol_on_a_finer_k-mesh": 0.79}, "r²SCAN+rVV10_effective_screening_length_A": 0.034}}, "polarised_upwards": {"outcome": "It stays polar, with 98% of the bulk's polarisation across its middle.", "between_the_outermost_cation_planes_A": 17.34, "barriers_at_the_bottom_and_top_eV": {"HSE06's edges on r²SCAN+rVV10's line-up": {"for_electrons": [4.37, 3.36], "for_holes": [1.27, 2.28]}, "r²SCAN+rVV10": {"for_electrons": [4.28, 3.27], "for_holes": [0.62, 1.63]}, "PBEsol": {"for_electrons": [3.64, 2.81], "for_holes": [0.55, 1.38]}, "LDA": {"for_electrons": [3.75, 2.92], "for_holes": [0.54, 1.37]}, "RPBE": {"for_electrons": [3.74, 2.88], "for_holes": [0.56, 1.43]}, "TASK": {"for_electrons": [5.27, 4.13], "for_holes": [0.71, 1.85]}, "PBEsol_on_a_finer_k-mesh": {"for_electrons": [3.64, 2.85], "for_holes": [0.55, 1.34]}}, "upward_field_in_the_film_MV_per_cm": {"r²SCAN+rVV10": -5.8, "PBEsol": -4.8, "LDA": -4.8, "RPBE": -5.0, "TASK": -6.6}, "r²SCAN+rVV10_in_the_middle": {"upward_polarisation_of_its_structure_at_no_field_uC_per_cm2": 132.3, "upward_displacement_field_uC_per_cm2": 129.8, "strain_across_the_film_percent": -0.2}, "r²SCAN+rVV10_cation_planes_from_the_bottom": {"height_A": [0.0, 2.48, 4.96, 7.43, 9.91, 12.39, 14.87, 17.34], "cations'_offset_above_their_layer's_anions_A": [0.52, 0.57, 0.57, 0.57, 0.57, 0.57, 0.57, 0.56], "that_offset_in_the_bulk_A": [0.59, 0.59, 0.59, 0.59, 0.59, 0.59, 0.59, 0.59], "states_at_the_Fermi_level_per_eV_and_cation": [0.0014, 0.00024, 4.6e-05, 1.1e-05, 9e-06, 3e-05, 0.00037, 0.0027], "cations'_mean_Bader_charge_e": [2.41, 2.4, 2.4, 2.4, 2.4, 2.4, 2.4, 2.4]}, "r²SCAN+rVV10_interfaces": {"bottom": {"outermost_cations_to_the_electrode's_first_plane_A": 2.34, "that_plane's_buckling_A": 0.0, "outermost_non-metals'_heights_beyond_those_cations_A": {"N": [0.52]}, "contacts_from_the_film_to_the_electrode": [{"pair": "N–Nb", "per_nm2": 12.0, "shortest_and_mean_A": [2.37, 2.37]}, {"pair": "Al–Nb", "per_nm2": 36.0, "shortest_and_mean_A": [3.39, 3.39]}], "Bader_charge_of_the_electrode's_nearer_half_e_per_nm2": 1.91, "outermost_non-metals'_mean_Bader_charges_e": {"N": -2.06}, "search": "PET-MAD relaxed 192 structures, and DFT tried 2. In J/m² over the chosen one they had 0.00, 0.01 in r²SCAN+rVV10, roughly, and 0.00, 0.15 on PET-MAD."}, "top": {"outermost_cations_to_the_electrode's_first_plane_A": 1.9, "that_plane's_buckling_A": 0.0, "outermost_non-metals'_heights_beyond_those_cations_A": {"N": [-0.56]}, "contacts_from_the_film_to_the_electrode": [{"pair": "Al–N", "per_nm2": 12.0, "shortest_and_mean_A": [1.9, 1.9]}], "Bader_charge_of_the_electrode's_nearer_half_e_per_nm2": -6.47, "outermost_non-metals'_mean_Bader_charges_e": {"N": -2.39}, "search": "Of 192 structures relaxed on PET-MAD, no other was distinct and low enough to try in DFT."}}, "r²SCAN+rVV10_structure": {"formula": "Al8N12Nb3", "cell_A": [[3.101, 0.0, 0.0], [-1.55, 2.685, 0.0], [-0.025, 0.003, 28.641]], "atoms_x_y_z_A": "N -0.01 1.79 -4.51; Nb 1.53 0.89 -2.88; N 3.09 0.00 -2.34; N 1.53 0.89 -0.52; Al 1.53 2.69 0.00; N 1.53 2.68 1.91; Al 1.53 0.89 2.48; N 1.54 0.89 4.38; Al 1.54 2.68 4.96; N 3.09 0.00 6.86; Al 1.54 0.90 7.43; N 1.54 0.90 9.34; Al 3.09 0.00 9.91; N 3.10 0.00 11.82; Al 1.54 0.90 12.39; N 1.54 0.90 14.30; Al 3.10 0.00 14.87; N 3.10 0.00 16.77; Al 1.54 0.90 17.34; N 1.54 0.90 19.24; Nb -0.01 1.80 20.37; N 3.08 0.01 21.58; Nb 1.53 0.90 22.79"}}, "notes_on_the_results": {"doubts": ["In this stack, the bottom electrode's planes 1 and 2, counted from the film, slid over the next by up to 1.8 Å, out of its crystal's stacking."]}, "run_times": ["r²SCAN+rVV10 relaxation of the film's bulk crystal in VASP (4 atoms): 126 s on 32 vCPUs (AMD EPYC).", "r²SCAN+rVV10, PBEsol, LDA, RPBE, TASK band edges of the film's bulk crystal in VASP (4 atoms): 22 s on 32 vCPUs (AMD EPYC).", "HSE06 band edges of the film's bulk crystal in VASP (4 atoms): 49 s on 32 vCPUs (AMD EPYC).", "r²SCAN+rVV10 Berry phases and PBEsol optical permittivity of the film's bulk crystal in VASP (4 atoms): 206 s on 32 vCPUs (Intel Xeon).", "r²SCAN+rVV10 relaxation of an electrode's bulk crystal in VASP (8 atoms): 891 s on 16 vCPUs (AMD EPYC).", "search for an interface's structure with the learned potential PET-MAD, 2 runs (15 atoms): 65 to 67 s each on 32 vCPUs (AMD EPYC, Intel Xeon).", "first relaxation of a capacitor with the learned potential PET-MAD, 3 runs (19 to 23 atoms): 10 to 12 s each on 8 vCPUs (Intel Xeon).", "r²SCAN+rVV10 relaxation of a capacitor in VASP, with steps from PET-MAD, 3 runs (19 to 23 atoms): 186 to 373 s each on 32 vCPUs (AMD EPYC, Intel Xeon).", "r²SCAN+rVV10 single point of a capacitor in VASP, with Bader charges by critic2 (23 atoms): 118 s on 32 vCPUs (Intel Xeon).", "PBEsol, LDA, RPBE single points of a capacitor in VASP (23 atoms): 70 s on 32 vCPUs (AMD EPYC).", "PBEsol single point of a capacitor in VASP (23 atoms): 86 s on 32 vCPUs (AMD EPYC).", "r²SCAN+rVV10 single point of a capacitor with spin in VASP (23 atoms): 228 s on 32 vCPUs (AMD EPYC).", "TASK single point of a capacitor in VASP (23 atoms): 221 s on 32 vCPUs (AMD EPYC).", "r²SCAN+rVV10 band edges and Berry phase of a crystal that repeats the film's middle in VASP (4 atoms): 54 s on 32 vCPUs (AMD EPYC)."]}